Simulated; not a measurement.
{"formula": "ZrFe4Al8", "space_group": "I4/mmm", "property": "magnetocrystalline anisotropy and orbital moments", "method": {"name": "r²SCAN with spin–orbit coupling, in the projected form, by second variation, summed by tetrahedra, without the spins' canting", "program": "dft", "known_error": "On 20 ferromagnetic metals in our tests, given their measured structures and orders, it had the measured easy direction for 16 and the anisotropy constant within a factor of two for 10, but another order can reverse its sign. r²SCAN has no unique form for spins that can tilt. On 60 random magnets with small cells, in the DFT code but with smearing, older PAW data and coarser k-meshes, the spin–orbit part in its multicollinear form, which we trust less, differed from the projected form's by a median of 21%, and had the other sign for 6."}, "notes": ["The anisotropy is for 0 K, and includes the dipolar energy. We haven't tested the orbital moments against measurements.", "An element's sites are numbered as they come in the structure.", "The remaining notes are on the crystal's structure and ground state.", "r²SCAN can give a metal moments that are too large, or that the real one lacks, and can choose the wrong order."], "values": {"anisotropy_constant_MJ_per_m3": -0.18, "anisotropy_energy_meV_per_magnetic_atom": -0.052, "easy_plane_at_right_angles_to": "c", "direction_is_clear_of_the_k_point_error": true, "field_that_turns_it_out_of_the_plane_T": 1.1, "spin_magnetisation_T": 0.41, "orbital_moments_μB": {"spins along c": {"Zr": -0.014, "Fe": 0.047, "Al1": -0.002}, "spins along a": {"Zr": -0.015, "Fe": 0.045, "Al1": -0.001}}}, "structure": {"cell": {"a": 8.604, "c": 4.952}, "sites": [["Zr", "2a", 0, 0, 0], ["Fe", "8f", 0.25, 0.25, 0.25], ["Al", "8i", 0.338, 0, 0], ["Al", "8j", 0.2837, 0.5, 0]], "relaxed_in": "r²SCAN", "starting_structure": "a calculated one from the Materials Project"}, "ground_state": {"method": "r²SCAN", "program": "dft", "energy_above_hull_meV_per_atom": 0, "magnetic_order": "ferromagnetic"}, "notes_on_the_results": {"notes": ["Spin–orbit coupling is added to the collinear state by second variation. In r²SCAN the spin moments within atomic spheres are Zr −0.27, Fe 1.90, Al1 −0.04, Al2 −0.05 μB.", "The spins lie in the plane at right angles to c. Along c they cost 0.052 meV per magnetic atom more, so K = −0.182 MJ/m³, to within about 0.009 from the k-points and how they are summed.", "In meV per magnetic atom, the energy along a less that along c is made of −0.083 from spin–orbit coupling in second variation with smearing, −0.001 from removing the smearing and +0.032 from the dipolar fields between the atoms (without a sample's shape). Half the change in each element's spin–orbit energy is Zr +0.004, Fe −0.091, Al +0.004. That splits what two elements cause together equally between them, and would add up to the first part if second order were exact.", "Orbital moments are means over a site's atoms, projected on orthogonalised (Löwdin) atomic orbitals, in second variation, and positive where parallel to the atom's spin.", "As a magnet it has no easy axis, and so no magnetic hardness.", "The dipolar part is summed over the spin density of the run without spin–orbit coupling. It leaves out each atom's field on itself, taking an atom to be all the points that lie nearest to it.", "In its projected form, r²SCAN sees the spin density only along the direction that is being tested, so a tilt of the spins away from that direction has no exchange field. Symmetry lets the spins cant when they lie along some of these directions. The projected form leaves out the energy of that canting, which can exceed the whole anisotropy, and reverse its sign.", "The finest k-mesh has 2,880 points. The directions' energies are summed on it by tetrahedra, which have no smearing but converge more slowly with the k-mesh. The density, the spin and orbital moments and the elements' shares have a Gaussian smearing of 0.1 eV. The PAW data and the cutoff, of 561 eV, are the defaults of the DFT code."]}, "run_times": {"this_property": ["r²SCAN single point (13 atoms, 360 k-points, spin-polarised): 25 s on 4 vCPUs (Intel Xeon).", "NumPy and SciPy, dipolar sum over the spin density: 7 s on 4 vCPUs (Intel Xeon).", "r²SCAN single point with force-theorem magnetic anisotropy, continued from the converged state (13 atoms, 360 k-points, 2,880-point k-mesh for the non-self-consistent bands, spin-polarised): 3.4 min on 4 vCPUs (Intel Xeon).", "Together these used 16 vCPU-minutes."]}}